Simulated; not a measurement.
{"formula": "Co2FeIn", "space_group": "Fm-3m", "property": "magnetocrystalline anisotropy and orbital moments", "method": {"name": "r²SCAN with spin–orbit coupling, by second variation with a local stand-in for r²SCAN's exchange–correlation kernel in the spins' response", "program": "dft", "known_error": "We haven't tested its orbital moments against measurements."}, "notes": ["Orbital moments are means over a site's atoms, within atomic spheres, in second variation, and positive where parallel to the atom's spin.", "The finest k-mesh has 729 points, with 42 empty bands and a smearing of 0.1 eV.", "The remaining notes are on the crystal's structure and ground state.", "r²SCAN puts the magnetic metals Cr, Fe and Co too low in energy beside many of their compounds, so one that has been made can seem unstable, most of all where that element is among its competing phases.", "r²SCAN can give a metal moments that are too large, or that the real one lacks, and can choose the wrong order."], "values": {"anisotropy_constant_MJ_per_m3": null, "spin_magnetisation_T": 1.21, "orbital_moments_μB": {"spins along a": {"Co": 0.05, "Fe": 0.047}}}, "structure": {"cell": {"a": 5.941}, "sites": [["Co", "8c", 0.25, 0.25, 0.25], ["Fe", "4a", 0, 0, 0], ["In", "4b", 0.5, 0.5, 0.5]], "relaxed_in": "r²SCAN", "starting_structure": "a calculated one from the Open Quantum Materials Database"}, "ground_state": {"method": "r²SCAN", "program": "dft", "energy_above_hull_meV_per_atom": 150, "magnetic_order": "ferromagnetic"}, "notes_on_the_results": {"notes": ["Spin–orbit coupling is added to the collinear state by second variation. In r²SCAN the spin moments within atomic spheres are Co 1.45, Fe 3.06, In −0.06 μB.", "The crystal and its order are cubic, so to second order in the coupling no direction is favoured. The fourth-order constant that is left isn't calculated. In a metal it is usually some hundredths of a MJ/m³, but can be much more where an atom has a large orbital moment."]}, "run_times": {"this_property": ["r²SCAN single point with force-theorem magnetic anisotropy (4 atoms, 9×9×9 k-mesh, spin-polarised): 28 s on 4 vCPUs (Intel Xeon)."]}}